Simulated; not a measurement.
{"formula": "Sn4Sb3", "space_group": "R-3m", "property": "Bader charges", "method": {"name": "r²SCAN+rVV10, with Bader's analysis of the density", "program": "our DFT code", "known_error": "In our tests on over 100 crystals, our DFT code's and VASP's mean charges of an element differed by 0.01 e in the median, and by about 0.3 e at most, in perchlorates, where our DFT code's match a calculation with all the electrons."}, "notes": ["Sites are numbered by element in the order of the structure's list, and are given only where an element's atoms differ by 0.05 e or more.", "A Bader charge is not an oxidation state: in a salt it's usually smaller, and in an alloy it also counts how the atoms share the space.", "Our own script averages the atoms' charges, and gives any maximum of the density on a bond between two like atoms of a non-metal or metalloid to those atoms.", "Electrons between the atoms, as in an electride, count as an atom's unless the density has a maximum there.", "The values leave out spin–orbit coupling."], "values": {"mean_charges_e": {"Sn": 0.33, "Sb": -0.44}, "charges_of_unlike_sites_e": {"Sn1": 0.24, "Sn2": 0.42, "Sb1": -0.48, "Sb2": -0.42}, "mean_basin_volumes_Å3": {"Sn": 26.7, "Sb": 32.2}}, "structure": {"cell": {"a": 4.333, "c": 37.492}, "sites": [["Sn", "6c", 0, 0, 0.1394], ["Sn", "6c", 0, 0, 0.2875], ["Sb", "3a", 0, 0, 0], ["Sb", "6c", 0, 0, 0.4307]], "relaxed_in": "r²SCAN+rVV10", "starting_structure": "a calculated one from the Alexandria database"}, "ground_state": {"method": "r²SCAN+rVV10", "program": "our DFT code", "energy_above_hull_meV_per_atom": 6, "magnetic_order": "none"}, "run_times": {"this_property": ["Our DFT code, r²SCAN+rVV10 single point with Bader charges (7 atoms, 432 k-points): 19 s on 4 vCPUs (AMD EPYC)."]}}